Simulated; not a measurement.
{"formula": "NiPdIO6", "space_group": "P4_2nm", "property": "band gap", "method": {"name": "HSE06, without phonons or spin–orbit coupling", "program": "dft", "known_error": "In our tests HSE06 left no gap in two magnets that are measured to have one of about 1 eV or more."}, "notes": ["The calculation keeps the crystal's symmetry, so it could miss a gap that needs orbitals or charges to order, or atoms to pair.", "Spin–orbit coupling, which is left out, can open a gap in a partly filled 4d or 5d shell.", "The remaining notes are on the crystal's structure and ground state.", "Without a U, r²SCAN can turn an insulating oxide or halide with moments into a metal.", "r²SCAN can give a metal moments that are too large, or that the real one lacks, and can choose the wrong order."], "structure": {"cell": {"a": 4.63, "c": 9.245}, "sites": [["Ni", "2a", 0, 0, 0], ["Pd", "2a", 0, 0, 0.3334], ["I", "2a", 0, 0, 0.6678], ["O", "4c", 0.1938, 0.1938, 0.5057], ["O", "4c", 0.1899, 0.1899, 0.8297], ["O", "4c", 0.2003, 0.2003, 0.1646]], "relaxed_in": "r²SCAN", "starting_structure": "a calculated one from the Alexandria database"}, "values": {"band_gap_eV": 0.0}, "ground_state": {"method": "r²SCAN", "program": "dft", "energy_above_hull_meV_per_atom": 51, "band_gap_eV": 0.0, "band_gap_with_spin_orbit_eV": 0.0, "magnetic_order": "ferromagnetic"}, "notes_on_the_results": {"notes": ["It isn't counted as a half-metal in HSE06: the majority spin has a gap of 1.68 eV, but the Fermi level lies at or beyond its upper edge."]}, "run_times": {"this_property": ["HSE06 single point with band energies, 2 runs (18 atoms, 64 k-points, bands at 5 k-points, spin-polarised): 2.2 to 4.4 min each on 16 vCPUs (Intel Xeon).", "PBEsol+U single point, 2 runs (18 atoms, 18 k-points, spin-polarised): 11 to 12 s each on 4 vCPUs (Intel Xeon).", "PBEsol+U search for the lowest filling of the orbitals (18 atoms, 18 k-points, spin-polarised, light settings): 2.7 min on 4 vCPUs (Intel Xeon).", "Together these used 1.9 vCPU-hours."]}}